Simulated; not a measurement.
{"formula": "TiTa2Nb6", "space_group": "C2/m", "property": "Bader charges", "method": {"name": "r²SCAN, with Bader's analysis of the density", "program": "our DFT code", "known_error": "In our tests on over 100 crystals, our DFT code's and VASP's mean charges of an element differed by 0.01 e in the median, and by about 0.3 e at most, in perchlorates, where our DFT code's match a calculation with all the electrons."}, "notes": ["Sites are numbered by element in the order of the structure's list, and are given only where an element's atoms differ by 0.05 e or more.", "A Bader charge is not an oxidation state: in a salt it's usually smaller, and in an alloy it also counts how the atoms share the space.", "Our own script averages the atoms' charges, and gives any maximum of the density on a bond between two like atoms of a non-metal or metalloid to those atoms.", "Electrons between the atoms, as in an electride, count as an atom's unless the density has a maximum there.", "The values leave out spin–orbit coupling."], "values": {"mean_charges_e": {"Ti": 0.99, "Ta": -0.32, "Nb": -0.06}, "charges_of_unlike_sites_e": {"Nb1": 0.01, "Nb2": -0.09, "Nb3": -0.09}, "mean_basin_volumes_Å3": {"Ti": 11.8, "Ta": 20.1, "Nb": 18.2}}, "structure": {"cell": {"a": 13.575, "b": 4.68, "c": 5.458, "beta": 111.57}, "sites": [["Ti", "2a", 0, 0, 0], ["Ta", "4i", 0.1118, 0, 0.5679], ["Nb", "4i", 0.2266, 0, 0.1243], ["Nb", "4i", 0.3373, 0, 0.6723], ["Nb", "4i", 0.4468, 0, 0.2243]], "relaxed_in": "r²SCAN", "starting_structure": "a calculated one from the Alexandria database"}, "ground_state": {"method": "r²SCAN", "program": "our DFT code", "energy_above_hull_meV_per_atom": 14, "magnetic_order": "none"}, "run_times": {"this_property": ["Our DFT code, r²SCAN single point with Bader charges (9 atoms, 576 k-points): 21 s on 16 vCPUs (AMD EPYC)."]}}